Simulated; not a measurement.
{"step": "cyclo[C(C)CCHCHCH]* → CCHCHCHCC*", "face": "Ir(111)", "about": "Part of a network of reactions for the thermal atomic layer deposition of Ir on itself. The slab was cut from the crystal at rev-vdW-DF2's lattice (a = 3.859 Å), and is 11.1 Å thick, with its lowest 67% of atoms held. In rev-vdW-DF2's tests of this slab with Cl, CO and an adatom, a finer k-mesh than the energies' moved an energy of adsorption by up to 0.02 eV (1.0%), a wider cell (where the site was the same) by 0.05 eV (2.3%), and more held layers by 0.06 eV (2.9%), where the percentages are of those energies' mean size.", "method": "Plane-wave PAW DFT in our DFT code. rev-vdW-DF2 made the structures and vibrations, from starts that learned potentials proposed, and r²SCAN+rVV10, optB88-vdW and RPBE are single points on those structures. optB88-vdW is close kin to rev-vdW-DF2, so their agreement shows little, and RPBE has no dispersion, so it binds large fragments too weakly. A star marks what is adsorbed. Each fragment is alone in its cell on a clean face, where a film that grows is crowded and rough. Energies are electronic, with no zero-point energy unless they say so. The slab is Ir96, with its lowest 64 atoms held, in a cell of 1.03 nm² by 30 Å, with a dipole correction. Its k-mesh is 2×2 shifted for structures and 3×3 shifted for energies, which are extrapolated from a Gaussian smearing of 0.2 eV. Each energy had a search for lower electronic states. rev-vdW-DF2's also tested for a magnet, and the other methods have spin only where it found one. Wavenumbers are with the slab held still, so by the reduced mass the stretch of a bond to one of its atoms is too low, by up to about half where that atom is much the lighter. Reactants and products are each at their lowest found, and apart, from runs that aren't among those timed here. Atoms count as bonded within 1.22 times the sum of their covalent radii plus 0.1 Å, and hollows of different stacking aren't told apart.", "search": "The learned potential PET-MAD began 18 scans and 40 guesses with the bonds half made, and refined the lowest, which it also tried at 24 other places. Another learned potential climbed from 32 copies of the lowest tops. DFT tried 3 of the lowest paths, and a lower one may exist. Moves between sites and conformers are taken to be faster than the step. One calculator jumped between all these structures, which is the likely cause of any warning on its trajectory's energy.", "known_errors": ["Against 15 barriers of small molecules on Ru, Rh, Ir and NiAl, derived from measurements (three are those of functionals that match molecular beams, one of them RPBE), the mean absolute error was 0.41 eV (46% of the mean size) in rev-vdW-DF2, 0.50 (55%) in r²SCAN+rVV10, 0.35 (39%) in optB88-vdW and 0.16 (18%) in RPBE. On average rev-vdW-DF2 put the 7 from the gas 0.56 eV (77%) too low, the 5 splittings on the surface 0.29 eV (31%) too low and the 3 recombinations 0.28 eV (22%) too high. In rev-vdW-DF2, 29 differences between them of over 0.2 eV (0.87 on average) were 58% off, and 86% had the right sign. So rev-vdW-DF2 missed our pass mark (0.2 eV and 25%, with differences under 50% off and 85% right in sign). RPBE met it. Trends between faces are barely tested. No measured case had a halogen, a precursor or a large ligand, or was on Mo or a silicide.", "A random 162 steps were searched again on PET-MAD alone, about three times as hard and from another seed. In rev-vdW-DF2 its top was over 0.1 eV lower (about 14% of a typical barrier) in 24, and that much higher in 11. Only 10 of the lower ones were converged saddles that lead to the products, and those were at most 0.5 eV lower.", "As a test of the program alone, VASP made r²SCAN+rVV10 single points on the same structures for 1099 steps of smaller fragments without spin. Its barriers differed from our DFT code's by a mean 0.004 eV (0.6% of their mean size), and by at most 0.03."], "outcome": "The top is a saddle that was converged on DFT's forces, with a negative curvature along its mode. DFT relaxations from its two sides gave the structures before and after it. Those could stop at 0.05 eV/Å, so either may be a shelf and no true minimum.", "top_above_the_reactants_eV": {"rev-vdW-DF2": 0.95, "r²SCAN+rVV10": 1.03, "optB88-vdW": 0.93, "RPBE": 0.8, "range": "0.23 eV, 25% of their mean size (0.10 eV without RPBE)"}, "reaction_energy_eV": {"rev-vdW-DF2": -0.29, "r²SCAN+rVV10": -0.3, "optB88-vdW": -0.37, "RPBE": -0.51, "range": "0.22 eV, 60% of their mean size (0.08 eV without RPBE)", "signs": "agree"}, "rates": {"about": "By transition-state theory, at kT/h over the highest in free energy of the top and the two sides, with no tunnelling, diffusion or count of equivalent paths. Where two fragments meet, a constant is per site, and is to be multiplied by both coverages. The adsorbate's atoms vibrate harmonically on a rigid slab, with imaginary modes and those under 50 cm⁻¹ raised to that, which understates the entropy of what is loosely bound.", "°C": [200, 300, 400], "forward": {"rev-vdW-DF2_zero_point_change_to_the_top_eV": -0.07, "rev-vdW-DF2_prefactor_over_the_top_at_300_°C_per_s": "3.2e+13", "log10_rate_constant_per_s": {"rev-vdW-DF2": [4.1, 5.8, 7.0], "r²SCAN+rVV10": [3.2, 5.1, 6.4], "optB88-vdW": [4.3, 6.0, 7.2], "RPBE": [5.7, 7.2, 8.2], "range": [2.5, 2.1, 1.8], "range_without_RPBE": [1.1, 0.9, 0.8]}}, "backward": {"rev-vdW-DF2_zero_point_change_to_the_top_eV": -0.06, "rev-vdW-DF2_prefactor_over_the_top_at_300_°C_per_s": "1.5e+13", "log10_rate_constant_per_s": {"rev-vdW-DF2": [0.6, 2.8, 4.4], "r²SCAN+rVV10": [-0.4, 2.0, 3.7], "optB88-vdW": [-0.1, 2.3, 4.0], "RPBE": [-0.2, 2.2, 3.9], "range": [1.0, 0.8, 0.7], "range_without_RPBE": [1.0, 0.8, 0.7]}}}, "in_rev-vdW-DF2": {"apart": {"cyclo[C(C)CCHCHCH]*": "C to 3 Ir; C to 1 Ir (×2); C to 2 Ir", "CCHCHCHCC*": "C to 3 Ir (×2); C to 1 Ir"}, "along_the_path": {"before": {"eV_against_the_top_on_the_structures_mesh": -0.95, "parting_C2–C3_Å": 1.48, "bonded": "C to 3 Ir; C to 1 Ir (×2); C to 2 Ir"}, "top": {"eV_against_the_top_on_the_structures_mesh": 0.0, "parting_C2–C3_Å": 1.96, "bonded": "C to 3 Ir (×2); C to 1 Ir"}, "after": {"eV_against_the_top_on_the_structures_mesh": -0.71, "parting_C2–C3_Å": 2.62, "bonded": "C to 3 Ir (×2); C to 1 Ir"}}, "at_the_top": {"bonds_to_the_slab_Å": {"C1–Ir(s)": [2.01, 2.01, 2.13], "C2–Ir(s)": [2.22], "C3–Ir(s)": [2.0, 2.19, 2.25]}, "own_bonds_Å": {"C1–C2": 1.39, "C3–C4": 1.44, "C4–H5": 1.09, "C4–C6": 1.39, "C6–H7": 1.09, "C2–C8": 1.37, "C6–C8": 1.41, "C8–H9": 1.09}, "bader_charge_e": -0.61, "bader_charges_e": {"C1": -0.34, "C2": -0.15, "C3": -0.35, "C4": 0.0, "H5": 0.07, "C6": 0.01, "H7": 0.05, "C8": 0.04, "H9": 0.07}, "work_function_eV": {"clean": 5.75, "with_it": 4.89}, "d_band_centre_of_the_bonded_atoms_when_clean_eV": -2.13, "largest_move_of_a_slab_atom_Å": 0.13, "wavenumbers_cm-1": "429i 68 159 207 254 308 336 447 466 520 537 674 697 777 808 891 997 1057 1093 1122 1267 1372 1395 1548 3093 3099 3129", "structure_Å": "C1 0.00 0.00 1.28; C2 -0.80 -0.74 2.15; C3 -1.31 -2.51 1.49; C4 -1.94 -2.93 2.72; H5 -2.33 -3.95 2.81; C6 -1.97 -2.00 3.74; H7 -2.43 -2.19 4.71; C8 -1.27 -0.82 3.44; H9 -0.99 -0.06 4.18; Ir(s) -1.56 -0.80 0.06; Ir(s) 1.36 -0.82 0.06; Ir(s) -0.10 1.62 0.10; Ir(s) -2.85 -3.16 0.07; Ir(s) -0.05 -3.20 0.11"}}, "run_times": ["a search for a fragment's poses with the learned potential PET-MAD (105 atoms): 473 s on 16 vCPUs (AMD EPYC).", "a search for a step's saddles with the learned potential PET-MAD (105 atoms): 1,336 s on 16 vCPUs (AMD EPYC).", "rev-vdW-DF2 search for a saddle and its ends in our DFT code, with the learned potential PET-MAD choosing the steps, 2 runs (105 atoms): 628 to 1,076 s each on 16 vCPUs (AMD EPYC).", "rev-vdW-DF2 relaxation of a slab in our DFT code (96 atoms): 58 s on 16 vCPUs (AMD EPYC).", "rev-vdW-DF2 single point on a slab in our DFT code, with a search for lower electronic states, 3 runs (96 to 105 atoms): 37 to 512 s each on 16 vCPUs (AMD EPYC).", "r²SCAN+rVV10 single point on a slab in our DFT code, with a search for lower electronic states, 2 runs (96 to 105 atoms): 247 to 276 s each on 16 vCPUs (AMD EPYC).", "optB88-vdW single point on a slab in our DFT code, with a search for lower electronic states, 2 runs (96 to 105 atoms): 70 to 83 s each on 16 vCPUs (AMD EPYC).", "RPBE single point on a slab in our DFT code, with a search for lower electronic states, 2 runs (96 to 105 atoms): 52 to 65 s each on 16 vCPUs (AMD EPYC).", "searches for saddles and their ends with a learned potential, and not DFT (105 atoms): 16 s on one shared H100.", "rev-vdW-DF2 force constants of an adsorbate by finite differences in our DFT code, 2 runs (105 atoms): 553 to 969 s each on 16 vCPUs (AMD EPYC)."]}